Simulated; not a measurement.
{"formula": "BaLaMg2In2", "space_group": "P-3m1", "property": "electric field gradients and quadrupole couplings", "method": {"name": "r²SCAN", "program": "dft", "known_error": "In our tests on 74 crystals, 83 quadrupole couplings of various elements lay typically 10% from the measured ones, and within 25% four times in five, though small ones can be far off."}, "notes": ["The gradients are for atoms at rest. Vzz is the tensor's principal value of largest size. A coupling is the size of eQVzz/h, for the isotope's tabulated quadrupole moment Q (Stone, IAEA, INDC(NDS)-0833, 2021).", "Spin–orbit coupling is left out, which can move the gradients at and beside In. In our tests it moved some heavy elements' by next to nothing, and Bi's in Bi₂Se₃ by over half."], "caution": "Some of these results are doubtful; see the notes after them.", "structure": {"cell": {"a": 5.135, "c": 8.465}, "sites": [["Ba", "1a", 0, 0, 0], ["La", "1b", 0, 0, 0.5], ["Mg", "2d", "1/3", "2/3", 0.3102], ["In", "2d", "1/3", "2/3", 0.7036]], "relaxed_in": "r²SCAN", "starting_structure": "a calculated one from the Alexandria database"}, "values": {"sites": {"Ba": {"Vzz_1e21_V_per_m2": -7.13, "asymmetry": 0.0, "isotope": "137Ba", "quadrupole_coupling_size_MHz": 40.7, "highest_NQR_line_MHz": 20.3}, "La": {"Vzz_1e21_V_per_m2": 2.97, "asymmetry": 0.0, "isotope": "139La", "quadrupole_coupling_size_MHz": 14.8, "highest_NQR_line_MHz": 3.17}, "Mg": {"Vzz_1e21_V_per_m2": 1.52, "asymmetry": 0.0, "isotope": "25Mg", "quadrupole_coupling_size_MHz": 7.29, "highest_NQR_line_MHz": 2.19}, "In": {"Vzz_1e21_V_per_m2": 8.48, "asymmetry": 0.0, "Vzz_axis": "along c", "isotope": "115In", "quadrupole_coupling_size_MHz": 158, "highest_NQR_line_MHz": 26.4}}}, "ground_state": {"method": "r²SCAN", "program": "dft", "energy_above_hull_meV_per_atom": 6, "magnetic_order": "none"}, "notes_on_the_results": {"notes": ["By Löwdin's projections, In's p orbital along the axis of Vzz holds 0.93 electrons, and the two across it 1.04 each on average. These counts move charge from anions to cations, so they compare only between sites with like neighbours, and to about 0.03 electron. In our tests an imbalance of under 0.2 electron followed the gradient poorly.", "At Ba, La and Mg, a coarser mesh of k-points may change the gradient by up to a quarter, or by 0.04 × 10²¹ V/m² where it is small."]}, "run_times": {"this_property": ["r²SCAN single point with electric field gradients (6 atoms, 2,430 k-points): 14 s on 16 vCPUs (AMD EPYC).", "r²SCAN single point with electric field gradients (6 atoms, 1,176 k-points): 21 s on 4 vCPUs (AMD EPYC).", "r²SCAN single point (6 atoms, 576 k-points): 16 s on 4 vCPUs (AMD EPYC).", "Together these used 6.2 vCPU-minutes."]}}